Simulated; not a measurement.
{"formula": "NiZn2", "space_group": "P4/mmm", "property": "electric field gradients and quadrupole couplings", "method": {"name": "r²SCAN", "program": "our DFT code", "known_error": "In our tests on 74 crystals, 83 quadrupole couplings of various elements lay typically 10% from the measured ones, and within 25% four times in five, though small ones can be far off."}, "notes": ["The gradients are for atoms at rest. Vzz is the tensor's principal value of largest size. A coupling is the size of eQVzz/h, for the isotope's tabulated quadrupole moment Q (Stone, IAEA, INDC(NDS)-0833, 2021).", "The gradient at Ni is less sure than the known error says. In our repeats of gradients over 0.3 × 10²¹ V/m² that passed our other checks, our DFT code's and VASP's sizes differed by over a quarter at 17 of 48 sites of Ni and 12 of 44 of Ir, against 4% of all others."], "caution": "Some of these results are doubtful; see the notes after them.", "values": {"sites": {"Ni": {"Vzz_1e21_V_per_m2": -2.47, "asymmetry": 0.0, "isotope": "61Ni", "quadrupole_coupling_size_MHz": 9.66, "highest_NQR_line_MHz": 4.83}, "Zn": {"Vzz_1e21_V_per_m2": 10.2, "asymmetry": 0.56, "Vzz_axis": "at right angles to c", "isotope": "67Zn", "quadrupole_coupling_size_MHz": 30.1, "highest_NQR_line_MHz": 8.56}}}, "structure": {"cell": {"a": 4.11, "c": 2.587}, "sites": [["Ni", "1a", 0, 0, 0], ["Zn", "2e", 0, 0.5, 0.5]], "relaxed_in": "r²SCAN", "starting_structure": "a calculated one, made by putting other elements into a structure from the Materials Project or the Crystallography Open Database and relaxing it with the learned potential PET-OMat"}, "ground_state": {"method": "r²SCAN", "program": "our DFT code", "energy_above_hull_meV_per_atom": 37, "magnetic_order": "none"}, "notes_on_the_results": {"notes": ["At Ni, a coarser mesh of k-points may change the gradient by up to a quarter, or by 0.04 × 10²¹ V/m² where it is small."]}, "run_times": {"this_property": ["Our DFT code, r²SCAN single point with electric field gradients (3 atoms, 21,660 k-points): 25 s on 16 vCPUs (Intel Xeon).", "Our DFT code, r²SCAN single point with electric field gradients (3 atoms, 8,624 k-points): 18 s on 4 vCPUs (Intel Xeon).", "Together these used 7.9 vCPU-minutes."]}}